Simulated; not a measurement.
{"step": "Mo(NH3)Cl2* → Mo(NH3)Cl* + Cl*", "face": "β-Mo₂N(001)", "about": "Part of a network of reactions for the thermal atomic layer deposition of Mo2N on itself. The slab was cut from the crystal at rev-vdW-DF2's lattice (a = 4.244, c = 7.987 Å), and is 10.3 Å thick, with its lowest 67% of atoms held and Mo and N outermost. In rev-vdW-DF2 it had the lowest surface energy of 12 endings with the film's own formula, of 8 low-index faces that aren't polar, each in its smallest cell. In rev-vdW-DF2's tests of this slab with Cl, CO and an adatom, a finer k-mesh than the energies' moved an energy of adsorption by up to 0.03 eV (1.3%), a wider cell (where the site was the same) by 0.01 eV (0.4%), and more held layers by 0.01 eV (0.6%), where the percentages are of those energies' mean size. In rev-vdW-DF2 3.5% of the bulk crystal's phonon modes are imaginary, down to 125i cm⁻¹, so it may distort, though this slab didn't. By that functional's static energies this ending would take up more N wherever the film is stable, so a lone fragment here binds to a face that would probably be partly covered. Vibrations are taken on a rigid slab, so by the reduced mass the stretch of a bond to one of its N, other than H's, can be a quarter or more too low. The film is taken to be this form of the crystal, though it may grow in another, or be amorphous.", "method": "Plane-wave PAW DFT in our DFT code. rev-vdW-DF2 made the structures and vibrations, from starts that learned potentials proposed, and r²SCAN+rVV10, optB88-vdW and RPBE are single points on those structures. optB88-vdW is close kin to rev-vdW-DF2, so their agreement shows little, and RPBE has no dispersion, so it binds large fragments too weakly. A star marks what is adsorbed. Each fragment is alone in its cell on a clean face, where a film that grows is crowded and rough. Energies are electronic, with no zero-point energy unless they say so. The slab is Mo72N36, with its lowest 72 atoms held, in a cell of 1.08 nm² by 27.5 Å, with a dipole correction. Its k-mesh is 2×2 shifted for structures and 3×3 shifted for energies, which are extrapolated from a Gaussian smearing of 0.2 eV. Each energy had a search for lower electronic states. rev-vdW-DF2's also tested for a magnet, and the other methods have spin only where it found one. Wavenumbers are with the slab held still, so by the reduced mass the stretch of a bond to one of its atoms is too low, by up to about half where that atom is much the lighter. Reactants and products are each at their lowest found, and apart, from runs that aren't among those timed here. Atoms count as bonded within 1.22 times the sum of their covalent radii plus 0.1 Å, and hollows of different stacking aren't told apart.", "search": "The learned potential PET-MAD began 18 scans and 40 guesses with the bonds half made, and refined the lowest, which it also tried at 24 other places. Another learned potential climbed from 32 copies of the lowest tops. DFT tried 4 of the lowest paths, and a lower one may exist. Moves between sites and conformers are taken to be faster than the step. One calculator jumped between all these structures, which is the likely cause of any warning on its trajectory's energy.", "known_errors": ["Against 15 barriers of small molecules on Ru, Rh, Ir and NiAl, derived from measurements (three are those of functionals that match molecular beams, one of them RPBE), the mean absolute error was 0.41 eV (46% of the mean size) in rev-vdW-DF2, 0.50 (55%) in r²SCAN+rVV10, 0.35 (39%) in optB88-vdW and 0.16 (18%) in RPBE. On average rev-vdW-DF2 put the 7 from the gas 0.56 eV (77%) too low, the 5 splittings on the surface 0.29 eV (31%) too low and the 3 recombinations 0.28 eV (22%) too high. In rev-vdW-DF2, 29 differences between them of over 0.2 eV (0.87 on average) were 58% off, and 86% had the right sign. So rev-vdW-DF2 missed our pass mark (0.2 eV and 25%, with differences under 50% off and 85% right in sign). RPBE met it. Trends between faces are barely tested. No measured case had a halogen, a precursor or a large ligand, or was on Mo or a silicide.", "In all 26 whole reactions that were checked against tabulated enthalpies (of metal halides, carbonyls and RuO₄), all four methods put the way from the gaseous precursor to the film too far uphill, by a mean 1.6 to 1.9 eV a molecule (47% to 57% of the mean size). Their spread doesn't show this error, and how it's shared among the steps is unknown.", "A random 162 steps were searched again on PET-MAD alone, about three times as hard and from another seed. In rev-vdW-DF2 its top was over 0.1 eV lower (about 14% of a typical barrier) in 24, and that much higher in 11. Only 10 of the lower ones were converged saddles that lead to the products, and those were at most 0.5 eV lower.", "As a test of the program alone, VASP made r²SCAN+rVV10 single points on the same structures for 1099 steps of smaller fragments without spin. Its barriers differed from our DFT code's by a mean 0.004 eV (0.6% of their mean size), and by at most 0.03."], "outcome": "The top is a saddle that was converged on DFT's forces, with a negative curvature along its mode. DFT relaxations from its two sides gave the structures before and after it. Those could stop at 0.05 eV/Å, so either may be a shelf and no true minimum.", "top_above_the_reactants_eV": {"rev-vdW-DF2": 0.45, "r²SCAN+rVV10": 0.41, "optB88-vdW": 0.45, "RPBE": 0.5, "range": "0.09 eV, 20% of their mean size (0.04 eV without RPBE)"}, "reaction_energy_eV": {"rev-vdW-DF2": 0.38, "r²SCAN+rVV10": 0.44, "optB88-vdW": 0.45, "RPBE": 0.47, "range": "0.09 eV, 21% of their mean size (0.07 eV without RPBE)", "signs": "agree"}, "rates": {"about": "By transition-state theory, at kT/h over the highest in free energy of the top and the two sides, with no tunnelling, diffusion or count of equivalent paths. Where two fragments meet, a constant is per site, and is to be multiplied by both coverages. The adsorbate's atoms vibrate harmonically on a rigid slab, with imaginary modes and those under 50 cm⁻¹ raised to that, which understates the entropy of what is loosely bound.", "°C": [200, 300, 400], "forward": {"rev-vdW-DF2_zero_point_change_to_the_top_eV": -0.02, "rev-vdW-DF2_prefactor_over_the_top_at_300_°C_per_s": "8.8e+12", "log10_rate_constant_per_s": {"rev-vdW-DF2": [8.4, 9.2, 9.8], "r²SCAN+rVV10": [8.8, 9.5, 10.1], "optB88-vdW": [8.4, 9.2, 9.8], "RPBE": [7.9, 8.8, 9.4], "range": [0.9, 0.7, 0.7], "range_without_RPBE": [0.4, 0.3, 0.3]}}, "backward": {"rev-vdW-DF2_zero_point_change_to_the_top_eV": 0.01, "rev-vdW-DF2_prefactor_over_the_top_at_300_°C_per_s": "9.2e+11", "log10_rate_constant_per_s": {"rev-vdW-DF2": [11.2, 11.4, 11.4], "r²SCAN+rVV10": [12.2, 12.2, 12.1], "optB88-vdW": [11.9, 11.9, 11.9], "RPBE": [11.7, 11.7, 11.8], "range": [1.0, 0.8, 0.7], "range_without_RPBE": [1.0, 0.8, 0.7]}}}, "in_rev-vdW-DF2": {"apart": {"Mo(NH3)Cl2*": "Mo to 4 Mo; Cl to 1 Mo (×2)", "Mo(NH3)Cl*": "Mo to 5 Mo; Cl to 1 Mo", "Cl*": "Cl to 2 Mo"}, "along_the_path": {"before": {"eV_against_the_top_on_the_structures_mesh": -0.45, "parting_Mo1–Cl3_Å": 2.44, "bonded": "Mo to 4 Mo; Cl to 1 Mo (×2)"}, "top": {"eV_against_the_top_on_the_structures_mesh": 0.0, "parting_Mo1–Cl3_Å": 3.12, "bonded": "Mo to 4 Mo; Cl to 1 Mo; Cl to 2 Mo"}, "after": {"eV_against_the_top_on_the_structures_mesh": -0.18, "parting_Mo1–Cl3_Å": 3.77, "bonded": "Mo to 5 Mo; Cl to 1 Mo; Cl to 2 Mo"}}, "at_the_top": {"bonds_to_the_slab_Å": {"Mo1–Mo(s)": [2.25, 2.68, 2.79, 3.1], "Cl2–Mo(s)": [2.5], "Cl3–Mo(s)": [2.5, 2.86]}, "own_bonds_Å": {"Mo1–Cl2": 2.48, "Mo1–N4": 2.25, "N4–H5": 1.03, "N4–H6": 1.02, "N4–H7": 1.02}, "bader_charge_e": -0.57, "bader_charges_e": {"Mo1": 0.58, "Cl2": -0.61, "Cl3": -0.65, "N4": -1.06, "H5": 0.4, "H6": 0.39, "H7": 0.38}, "work_function_eV": {"clean": 4.15, "with_it": 3.44}, "d_band_centre_of_the_bonded_atoms_when_clean_eV": -0.29, "largest_move_of_a_slab_atom_Å": 0.28, "wavenumbers_cm-1": "97i 63 81 85 96 100 137 162 205 212 229 261 375 554 608 1155 1580 1595 3325 3433 3442", "structure_Å": "Mo1 0.00 0.00 1.43; Cl2 1.90 -1.33 2.29; Cl3 -2.23 2.12 1.93; N4 -0.93 -0.57 3.40; H5 -1.72 0.05 3.60; H6 -1.29 -1.53 3.31; H7 -0.28 -0.55 4.19; Mo(s) -1.00 -1.20 -0.18; Mo(s) 1.93 1.73 -0.27; Mo(s) -0.98 1.87 -0.22; Mo(s) 1.95 -1.15 -0.20; Mo(s) -3.96 1.78 -0.32"}}, "notes": ["In r²SCAN+rVV10 the top lies below the reactants or the products, so the barrier is only the rise to the higher of those."], "run_times": ["a search for a fragment's poses with the learned potential PET-MAD (115 atoms): 616 s on 16 vCPUs (Intel Xeon).", "a search for a step's saddles with the learned potential PET-MAD (115 atoms): 1,290 s on 16 vCPUs (Intel Xeon).", "rev-vdW-DF2 search for a saddle and its ends in our DFT code, with the learned potential PET-MAD choosing the steps, 2 runs (115 atoms): 765 to 1,281 s each on 16 vCPUs (AMD EPYC).", "rev-vdW-DF2 relaxation of a slab in our DFT code (108 atoms): 56 s on 16 vCPUs (AMD EPYC).", "rev-vdW-DF2 single point on a slab in our DFT code, with a search for lower electronic states, 3 runs (108 to 115 atoms): 31 to 1,487 s each on 16 vCPUs (AMD EPYC, Intel Xeon).", "r²SCAN+rVV10 single point on a slab in our DFT code, with a search for lower electronic states, 2 runs (108 to 115 atoms): 227 to 496 s each on 16 vCPUs (AMD EPYC, Intel Xeon).", "optB88-vdW single point on a slab in our DFT code, with a search for lower electronic states, 2 runs (108 to 115 atoms): 95 to 266 s each on 16 vCPUs (Intel Xeon).", "RPBE single point on a slab in our DFT code, with a search for lower electronic states, 2 runs (108 to 115 atoms): 69 to 122 s each on 16 vCPUs (AMD EPYC, Intel Xeon).", "searches for saddles and their ends with a learned potential, and not DFT (115 atoms): 25 s on one shared H100.", "rev-vdW-DF2 force constants of an adsorbate by finite differences in our DFT code, 2 runs (115 atoms): 407 to 642 s each on 16 vCPUs (AMD EPYC, Intel Xeon)."]}